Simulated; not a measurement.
{"formula": "Cu2ZnGeTe4", "space_group": "I-4", "property": "doping limits", "method": {"name": "r²SCAN+rVV10 supercells of the charged native defects, at one k-point, corrected for their size, and set against HSE06's band edges", "program": "VASP 6.6.1, with our DFT code for the band edges and the permittivity, and pydefect 0.10.1 for the correction", "known_error": "Where two crystals' limits differed by 0.75 eV or more, the one with the lower value had reached the higher measured carrier density in 26 of 26 p-type pairs, mostly against three oxides, and 36 of 47 n-type ones, and in wide gaps the limits can be too hopeful by 0.7 eV or more."}, "notes": ["The limits are from vacancies of Cu, Zn, Ge and Te; interstitial Cu, Zn, Ge and Te; the antisites Te on Cu, Te on Zn, Te on Ge, Cu on Te, Zn on Te, Zn on Cu, Ge on Cu, Ge on Zn, Cu on Zn, Cu on Ge, Zn on Ge and Ge on Te. Net charges are in brackets, with any spin. With its electrons paired, each is taken at its usual charges, or, if it has none, at growing charges of both signs, up to one that is too great for it, and beyond 4 only as far as its ions' full charges lead. Unpaired electrons are tried where one of those states has a level for them. A listed state needn't be the defect's stable one anywhere in the gap, and at a high charge may include carriers that the host traps beside it. The supercell has 48 atoms, and its images lie 11.2 Å apart. There, at one mean-value k-point, away from Γ, VASP relaxed 75 defect structures with PBEsol, and then, with r²SCAN+rVV10, each defect's best at each charge that it held. A relaxation stops, often at its first step in the second functional, once it is predicted to gain under 4 meV more in the first or 8 meV in the second, and that gain is counted. One that runs out of steps may have up to 50 meV left. The size correction (after Kumagai and Oba) uses a static permittivity of 14.5 to 14.8 by axis, from our DFT code's perturbation theory with r²SCAN. That functional gives this crystal a direct gap of only 0.22 eV, so the permittivity is a rough one, from a coarse k-mesh that avoids the points of high symmetry.", "A limit is the Fermi level at which the first of these native defects costs nothing, and says nothing of whether a dopant dissolves or is shallow.", "The remaining notes are on the crystal's structure and ground state.", "r²SCAN+rVV10 puts Cu's and Ag's filled d levels too high, so such a compound's gap is typically 0.6 to 1.1 eV too narrow, and can close."], "values": {"host_band_gap_eV": 0.55, "p_type_limit_above_valence_band_eV": -0.14, "n_type_limit_below_conduction_band_eV": 0.25, "growth_for_these_limits": "the best for each doping"}, "structure": {"cell": {"a": 5.991, "c": 11.923}, "sites": [["Cu", "2a", 0, 0, 0], ["Cu", "2c", 0, 0.5, 0.25], ["Zn", "2b", 0, 0, 0.5], ["Ge", "2d", 0, 0.5, 0.75], ["Te", "8g", 0.239, 0.2491, 0.1236]], "relaxed_in": "r²SCAN+rVV10", "starting_structure": "a calculated one from the Materials Project"}, "ground_state": {"method": "r²SCAN+rVV10", "program": "our DFT code", "energy_above_hull_meV_per_atom": 11, "magnetic_order": "none"}, "notes_on_the_results": {"notes": ["Aligned by the mean electrostatic potential, HSE06's valence-band top lies 0.38 eV below r²SCAN+rVV10's, and its conduction-band bottom 0.12 eV above r²SCAN+rVV10's, whose gap is 0.05 eV with the supercell's settings. Since its bands meet or nearly do, r²SCAN+rVV10's edges needn't be the same states as HSE06's, so whatever rests on them is rough. Spin–orbit coupling is left out, and may narrow that gap by up to a few tenths of an eV. The chemical potentials are bounded by the crystal's competing phases, calculated in our DFT code with r²SCAN+rVV10 at 0 K. Any lower form of its own formula is ignored. These energies put the crystal 11 meV per atom above its competing phases of other formulas, which is within the functional's error, so it is taken as level with them, which narrows the chemical potentials' range or fixes them.", "p-type limit: −0.14 eV, counted from the valence-band top into the gap, and so inside the band. Only with the Fermi level there would Zn on Cu (+) cost nothing. By HSE06's edges that is too near the edge to tell whether p-type doping is hindered. This is with chemical potentials, counted from the elements at 0 K, of −0.27 eV for Cu, −1.07 eV for Zn, −0.14 eV for Ge and 0.00 eV for Te, in equilibrium with elemental Te, solid GeTe from Alexandria, solid ZnTe from the Materials Project and solid Cu₃GeTe₄ (structure by analogy). The limit depends on how stable solid Cu₃GeTe₄ really is, for which only a predicted structure was used.", "In that growth, with the Fermi level at the valence-band top, the formation energies, in the order in which the donors would pin it, are 0.14 eV for Zn on Cu (+), 0.42 eV for Ge on Zn (2+), 1.43 eV for Ge on Cu (3+), 1.29 eV for Ge on Cu (2+, spin 1/2), 0.68 eV for Ge on Zn (+, spin 1/2), 1.56 eV for interstitial Ge (2+), 1.65 eV for Te on Zn (2+), 2.68 eV for Te on Cu (3+), 1.81 eV for interstitial Zn (2+), 1.00 eV for interstitial Cu (+), 1.16 eV for Ge on Cu (+), 3.46 eV for Zn on Te (2+), 1.80 eV for Te on Cu (+), 2.09 eV for interstitial Zn (+, spin 1/2), 3.14 eV for Zn on Te (+, spin 1/2) and 3.28 eV for Cu on Te (+). Where a defect costs more at a greater charge, by these energies it never takes that charge with the Fermi level in the gap. Zn on Cu (+) has 4 Te at 2.63 Å, where Cu had 4 Te at 2.54 Å.", "n-type limit: 0.25 eV, counted from the conduction-band bottom into the gap. With the Fermi level there, Cu on Zn (−) and the Cu vacancy (−) cost nothing. By HSE06's edges that is too near the edge to tell whether n-type doping is hindered. This is in the same growth. The limit depends on how stable solid GeTe really is, for which only a predicted structure was used.", "In that growth, with the Fermi level at the conduction-band bottom, the formation energies, in the order in which the acceptors would pin it, are −0.25 eV for Cu on Zn (−), −0.25 eV for the Cu vacancy (−), −0.02 eV for the Zn vacancy (2−), 0.25 eV for Zn on Ge (2−), 0.54 eV for Cu on Ge (2−, spin 1/2), 1.07 eV for Cu on Ge (3−), 0.44 eV for Cu on Ge (−, spin 1), 0.53 eV for Zn on Ge (−, spin 1/2), 1.63 eV for the Ge vacancy (3−, spin 1/2), 1.23 eV for the Ge vacancy (2−), 2.60 eV for the Ge vacancy (4−), 1.95 eV for Ge on Te (2−), 1.76 eV for Ge on Te (−, spin 1/2), 1.88 eV for the Ge vacancy (−, spin 1/2) and 2.77 eV for Cu on Te (−). Where a defect costs more at a greater charge, by these energies it never takes that charge with the Fermi level in the gap. Cu on Zn (−) has 4 Te at 2.53 Å, where Zn had 4 Te at 2.62 Å.", "The Te vacancy (2+), the Te vacancy (+), interstitial Ge (4+), interstitial Ge (3+), Te on Cu (2+), Te on Zn (4+), Te on Zn (+), Te on Zn (3+), Te on Ge (2+), Te on Ge (+), Cu on Te (3+), Cu on Te (2+), Zn on Te (4+) and Zn on Te (3+) are left out, since each doesn't hold that charge here, and takes electrons from the valence band or from distant atoms. The Te vacancy (2−), the Te vacancy (−), interstitial Te (2−), Cu on Te (3−), Cu on Te (2−), Zn on Te (2−) and Zn on Te (−) are left out, since each doesn't hold that charge here, and gives electrons to the conduction band or to distant atoms. Whether a defect holds a charge was tested only in PBEsol or r²SCAN, so a state that is left out might be held with the Fermi level between r²SCAN's band edge and HSE06's. The p-type limit lies beyond r²SCAN's own band edge, so such a state could pin the Fermi level sooner. A hole or an electron in a wide orbital that is made of a band's own states is taken to move with that band's edge from r²SCAN to HSE06. The formation energies above include that change, which is 0.75 eV for Cu on Te (+), 0.75 eV for Zn on Te (2+), 0.38 eV for Zn on Te (+, spin 1/2), 0.25 eV for the Ge vacancy (4−), 0.75 eV for the Ge vacancy (−, spin 1/2) and 0.38 eV for Zn on Ge (−, spin 1/2)."]}, "run_times": {"this_property": ["Our DFT code, r²SCAN single point, 2 runs (8 atoms): 10 s (4×4×4 k-mesh) and 24 s (432 k-points) on 4 vCPUs (AMD EPYC).", "Our DFT code, r²SCAN single point with band energies (8 atoms, 200 k-points, bands at 162 k-points): 18 s on 16 vCPUs (AMD EPYC).", "Our DFT code, r²SCAN single point with band energies, 3 runs (8 atoms): from 11 s (5×5×5 k-mesh, bands at 4 k-points) to 15 s (200 k-points, bands at 3 k-points) on 4 vCPUs (AMD EPYC), summing to 41 s.", "Our DFT code, HSE06 single point with band energies, 2 runs (8 atoms, 75 k-points, bands at 3 k-points): 68 to 72 s each on 16 vCPUs (AMD EPYC).", "Our DFT code, HSE06 single point (8 atoms, 75 k-points): 43 s on 16 vCPUs (AMD EPYC).", "Our DFT code, r²SCAN DFPT permittivity and Born charges with their ground state (8 atoms, 4×4×4 k-mesh): 3.2 min on 16 vCPUs (AMD EPYC).", "Our DFT code, r²SCAN DFPT Γ-point phonons with their ground state (8 atoms, 4×4×4 k-mesh): 11 min on 16 vCPUs (AMD EPYC).", "pydefect, finite-size charge corrections, 109 runs: 2 to 3 s each on 4 vCPUs, summing to 4.0 min.", "Its runs, timed or not, include those on the perfect crystal, and any on an element, but not those behind its hull of competing phases."]}}